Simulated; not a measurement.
{"formula": "CdH10C8O12", "space_group": "P-1", "property": "Bader charges", "method": {"name": "r²SCAN+rVV10, with Bader's analysis of the density", "program": "our DFT code", "known_error": "In our tests on over 100 crystals, our DFT code's and VASP's mean charges of an element differed by 0.01 e in the median, and by about 0.3 e at most, in perchlorates, where our DFT code's match a calculation with all the electrons."}, "notes": ["Sites are numbered by element in the order of the structure's list, and are given only where an element's atoms differ by 0.05 e or more.", "A Bader charge is not an oxidation state: in a salt it's usually smaller, and in an alloy it also counts how the atoms share the space.", "Our own script averages the atoms' charges, and gives any maximum of the density on a bond between two like atoms of a non-metal or metalloid to those atoms.", "The remaining notes are on the crystal's structure and ground state.", "The gap in r²SCAN+rVV10 is typically 20 to 30% too narrow, by our tests."], "values": {"mean_charges_e": {"Cd": 1.47, "H": 0.65, "C": 0.88, "O": -1.25}, "charges_of_unlike_sites_e": {"C1": 0.93, "C2": 0.86, "C3": 0.77, "C4": 0.96}, "mean_basin_volumes_Å3": {"Cd": 14.5, "H": 1.5, "C": 7.3, "O": 16.7}}, "structure": {"cell": {"a": 5.068, "b": 7.421, "c": 8.93, "alpha": 65.31, "beta": 77.41, "gamma": 75.08}, "sites": [["Cd", "1a", 0, 0, 0], ["H", "1b", 0, 0, 0.5], ["H", "1g", 0, 0.5, 0.5], ["H", "2i", 0.0888, 0.3935, 0.8634], ["H", "2i", 0.1863, 0.3035, 0.0394], ["H", "2i", 0.2453, 0.8157, 0.2889], ["H", "2i", 0.4709, 0.7629, 0.1517], ["C", "2i", 0.3211, 0.3138, 0.2885], ["C", "2i", 0.3662, 0.3311, 0.4389], ["C", "2i", 0.3688, 0.8002, 0.5623], ["C", "2i", 0.4095, 0.8242, 0.709], ["O", "2i", 0.1342, 0.3759, 0.1996], ["O", "2i", 0.1994, 0.2734, 0.9392], ["O", "2i", 0.1818, 0.8765, 0.4659], ["O", "2i", 0.228, 0.4145, 0.5365], ["O", "2i", 0.2723, 0.7822, 0.191], ["O", "2i", 0.2849, 0.9287, 0.7892]], "relaxed_in": "r²SCAN+rVV10", "starting_structure": "a measured one from the Crystallography Open Database"}, "ground_state": {"method": "r²SCAN+rVV10", "program": "our DFT code", "energy_above_hull_meV_per_atom": 201, "magnetic_order": "none"}, "notes_on_the_results": {"notes": ["The remaining notes are on the crystal's structure and ground state.", "Its volume ends 6% smaller than in the measured structure from which it began. The calculation leaves out thermal and zero-point expansion."]}, "run_times": {"this_property": ["Our DFT code, r²SCAN+rVV10 single point with Bader charges (31 atoms, 150 k-points): 24 s on 16 vCPUs (AMD EPYC)."]}}